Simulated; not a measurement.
{"formula": "AcAmN2", "space_group": "R-3m", "property": "Bader charges", "method": {"name": "r²SCAN, with Bader's analysis of the density", "program": "our DFT code", "known_error": "In our tests on over 100 crystals, our DFT code's and VASP's mean charges of an element differed by 0.01 e in the median, and by about 0.3 e at most, in perchlorates, where our DFT code's match a calculation with all the electrons."}, "notes": ["A Bader charge is not an oxidation state: in a salt it's usually smaller, and in an alloy it also counts how the atoms share the space.", "Our own script averages the atoms' charges, and gives any maximum of the density on a bond between two like atoms of a non-metal or metalloid to those atoms.", "Electrons between the atoms, as in an electride, count as an atom's unless the density has a maximum there.", "The values leave out spin–orbit coupling.", "The remaining notes are on the crystal's structure and ground state.", "Nearly all the compounds of Am from which the hull is built are copies of like elements' compounds, so a missing competing phase is likelier than usual.", "A partly filled 5f shell has several states in r²SCAN, and a calculation can end in one that is up to 0.1 eV per atom above the lowest, with another gap and another ranking of the magnetic orders. In our tests, r²SCAN's volumes for metals with moments on americium ran from 4 to 15% too large. In our tests against measurement, r²SCAN bound trivalent americium too weakly, by about 0.8 eV for each Am atom, and tetravalent by 0.4. So it can make americium divalent where it really isn't.", "The ground state's moments on americium are the spins alone, without the orbital moments that spin–orbit coupling brings. In trivalent americium, the usual kind, the orbital moment cancels the spin, so americium may really have no moment.", "DFT can miss strong correlation in the 5f bands of americium, so the real states at the Fermi level may be quite different.", "r²SCAN can give a metal moments that are too large, or that the real one lacks, and can choose the wrong order."], "caution": "The crystal's structure or ground state is in some doubt; see the notes after the results.", "values": {"mean_charges_e": {"Ac": 1.82, "Am": 1.7, "N": -1.76}, "mean_basin_volumes_Å3": {"Ac": 22.6, "Am": 18.7, "N": 15.5}}, "structure": {"cell": {"a": 3.703, "c": 18.28}, "sites": [["Ac", "3a", 0, 0, 0], ["Am", "3b", 0, 0, 0.5], ["N", "6c", 0, 0, 0.2408]], "relaxed_in": "r²SCAN", "starting_structure": "a guess, made by putting other elements into another crystal's structure, with its cell estimated from like compounds, by learned potentials and a fit to DFT's volumes"}, "ground_state": {"method": "r²SCAN", "program": "our DFT code", "energy_above_hull_meV_per_atom": 88, "magnetic_order": "ferromagnetic"}, "notes_on_the_results": {"notes": ["The remaining notes are on the crystal's structure and ground state.", "Spin–orbit coupling takes the ground state's density of states at the Fermi level from 0.54 to 0.83 per eV per atom. So large a change may come from a sharp peak, and is then unreliable."]}, "run_times": {"this_property": ["Our DFT code, r²SCAN single point with Bader charges (4 atoms, 3,200 k-points, spin-polarised): 39 s on 16 vCPUs (Intel Xeon)."]}}